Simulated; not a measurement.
{"formula": "BaNiO2", "space_group": "Cmcm", "property": "thermal expansion", "method": {"name": "the quasi-harmonic approximation to first order (Grüneisen's relation), by finite displacements in r²SCAN+U", "program": "The DFT code for the forces and stresses, with our own scripts for the phonons and their sums", "known_error": "In our test of r²SCAN on 31 insulators without moments, mostly simple and all bonded in three dimensions, the mean coefficient near 300 K was typically 9% from the measured one, and nine in ten were within 20%, while the seven whose axes were compared, all uniaxial, were typically 1 × 10⁻⁶/K off along an axis and 4 at worst, which a crystal that expands more may exceed."}, "notes": ["The phonons are frozen waves at 6 special wavevectors, in supercells of up to 32 atoms, with the crystal pulled and pushed by up to 0.8%.", "The modes and the stiffness are kept as at 0 K, so above 300 K a real crystal's coefficient usually rises further than these do.", "The listed modes are at the volume of 0 K, and their Grüneisen parameters are for pressure from all sides. A single mode's is less sure than a group's, above all at a low frequency.", "Left out are defects, melting and other changes of phase, and any anharmonicity beyond the modes' shift with strain.", "A mean coefficient is over the directions, and at one temperature unless a range is named. The bulk moduli are Reuss's bound. Those at 0 and 300 K are the static lattice's at those temperatures' volumes, so they have only the softening that comes from swelling. The modes are grouped by frequency, and their Grüneisen parameters are weighted by heat capacity. Those, the thermal pressures and any compliances are at the volume of 0 K with zero-point motion, and the mean coefficient is the thermal pressure over three times the modulus there.", "Wavevectors q are in the reciprocal axes of the conventional cell.", "The remaining notes are on the crystal's structure and ground state.", "In a compound of low-spin Fe, Co or Ni without moments, the gap in r²SCAN+U can be too wide as well as too narrow."], "caution": "Some of these results are doubtful; see the notes after them.", "values": {"mean_linear_expansion_at_300_K_1e-6_per_K": 15.1, "expansion_by_axis_at_300_K_1e-6_per_K": {"a": 17.0, "b": 4.2, "c": 24}, "thermal_pressure_by_axis_at_300_K_MPa_per_K": {"a": 3.5, "b": 3.1, "c": 4.2}, "compliances_at_0_K_per_TPa": {"S11": 7.6, "S22": 8.31, "S33": 7.61, "S12": -3.01, "S13": 0.02, "S23": -2.63}, "mean_linear_expansion_by_temperature_1e-6_per_K": {"100 K": 10.8, "200 K": 13.8, "300 K": 15.1, "400 K": 15.7, "500 K": 16.0, "700 K": 16.3, "1000 K": null, "1300 K": null}, "mean_linear_expansion_from_300_to_1000_K_1e-6_per_K": null, "fully_quasi_harmonic_expansion_at_300_K_1e-6_per_K": null, "mean_gruneisen_parameter_at_300_K": 1.72, "mean_frequency_by_third_of_the_modes_cm-1": {"lowest": 94, "middle": 291, "highest": 512}, "gruneisen_parameter_by_third_of_the_modes": {"lowest": 3.0, "middle": 1.0, "highest": 0.6}, "part_of_mean_expansion_by_third_of_the_modes_1e-6_per_K": {"lowest": 10.6, "middle": 3.0, "highest": 1.4}, "thermal_pressure_at_300_K_MPa_per_K": 3.7, "zero_point_swelling_percent_of_volume": 0.64, "volume_at_300_K_Å3_per_atom": 15.96, "density_at_300_K_g_per_cm3": 5.93, "static_bulk_modulus_GPa": 84, "bulk_modulus_at_0_K_GPa": 81, "bulk_modulus_at_300_K_GPa": 77, "heat_capacity_at_constant_pressure_at_300_K_J_per_K_mol_atoms": 20.8, "specific_heat_at_300_K_J_per_g_K": 0.365, "calculated_wavevectors": [{"at": "q = (1/4, 1/4, 0)", "percent_of_zone": 12.5, "modes_as_cm-1_and_gruneisen_parameter": [[23, 8.8], [38, 15.0], [46, 1.3], [76, 2.4], [80, 2.0], [95, 1.3], [120, 1.4], [151, 2.2], [189, 1.16], [192, -0.07], [251, 1.98], [264, 0.15], [338, 1.36], [351, 1.41], [373, 1.01], [387, 0.6], [444, 0.67], [450, 0.61], [475, 0.84], [481, 0.36], [483, 0.67], [561, 0.89], [597, 0.56], [611, 0.6]]}, {"at": "q = (1/4, 3/4, 0)", "percent_of_zone": 12.5, "modes_as_cm-1_and_gruneisen_parameter": [[32, 24.0], [48, 1.4], [68, 2.3], [73, 2.2], [95, 1.8], [109, 1.9], [135, 1.1], [142, 2.1], [176, 1.28], [192, -0.06], [265, 0.16], [268, 1.89], [354, 1.34], [379, 1.23], [380, 1.17], [386, 0.6], [452, 0.61], [455, 0.69], [473, 0.85], [481, 0.38], [484, 0.67], [565, 0.72], [579, 0.77], [609, 0.56]]}, {"at": "q = (1/4, 1/4, 1/4)", "percent_of_zone": 25.0, "modes_as_cm-1_and_gruneisen_parameter": [[46, 5.1], [54, 1.8], [73, 2.8], [86, 2.6], [91, 1.8], [109, 1.6], [134, 2.1], [149, 1.9], [165, 1.1], [184, 0.31], [218, 0.96], [283, 1.32], [327, 1.34], [338, 1.06], [369, 1.2], [402, 0.62], [430, 0.73], [444, 0.59], [487, 0.71], [507, 0.48], [513, 0.62], [555, 0.8], [573, 0.54], [584, 0.59]]}, {"at": "q = (1/4, 3/4, 1/4)", "percent_of_zone": 25.0, "modes_as_cm-1_and_gruneisen_parameter": [[47, 6.5], [61, 3.7], [75, 2.5], [95, 2.1], [116, 1.6], [123, 1.6], [130, 1.7], [143, 1.7], [159, 1.3], [187, 0.27], [223, 0.75], [295, 1.44], [337, 1.06], [345, 1.31], [389, 1.08], [404, 0.73], [442, 0.65], [454, 0.71], [485, 0.72], [506, 0.5], [508, 0.62], [553, 0.65], [563, 0.77], [588, 0.55]]}, {"at": "q = (1/4, 1/4, 1/2)", "percent_of_zone": 12.5, "modes_as_cm-1_and_gruneisen_parameter": [[64, 3.2], [64, 3.2], [75, 2.3], [75, 2.3], [103, 1.8], [103, 1.8], [154, 1.5], [154, 1.5], [169, 1.1], [169, 1.1], [258, 1.06], [258, 1.06], [307, 1.46], [307, 1.46], [402, 0.9], [402, 0.9], [428, 0.62], [428, 0.62], [517, 0.67], [517, 0.67], [537, 0.47], [537, 0.47], [556, 0.67], [556, 0.67]]}, {"at": "q = (1/4, 3/4, 1/2)", "percent_of_zone": 12.5, "modes_as_cm-1_and_gruneisen_parameter": [[53, 5.5], [53, 5.5], [88, 2.2], [88, 2.2], [126, 1.2], [126, 1.2], [148, 1.4], [148, 1.4], [169, 1.1], [169, 1.1], [255, 1.05], [255, 1.05], [321, 1.46], [321, 1.46], [418, 0.75], [418, 0.75], [438, 0.8], [438, 0.8], [517, 0.66], [517, 0.66], [530, 0.52], [530, 0.52], [554, 0.63], [554, 0.63]]}]}, "measured": ["Measured: volume 15.66 Å³/atom (diffraction).", "Measured: volume 15.58 Å³/atom (diffraction)."], "structure": {"cell": {"a": 5.73, "b": 9.23, "c": 4.749}, "sites": [["Ba", "4c", 0, 0.3456, 0.25], ["Ni", "4a", 0, 0, 0], ["O", "8g", 0.2196, 0.0804, 0.25]], "relaxed_in": "r²SCAN+U (U = 2.4 eV on Ni)", "starting_structure": "a calculated one from the Materials Project"}, "ground_state": {"method": "r²SCAN+U", "program": "dft", "energy_above_hull_meV_per_atom": 22, "magnetic_order": "none"}, "notes_on_the_results": {"notes": ["As a check, a set that samples the zone more coarsely (3 special wavevectors, in supercells of up to 32 atoms) gives a mean coefficient of 13.9 × 10⁻⁶/K and a mean Grüneisen parameter of 1.59, both at 300 K. Along an axis the two sets' coefficients differ by up to 3.9 × 10⁻⁶/K. Both sets were chosen by the learned potentials PET-OMAD and PET-MAD, which give 15.5 and 8.8 × 10⁻⁶/K for the mean coefficient at 300 K, on structures that the potentials relaxed and DFT didn't.", "By 1000 K its length along an axis has changed by over 1.7%, beyond which this first-order theory isn't trusted. At face value, and if the crystal stays solid, its mean coefficients in 10⁻⁶/K are 16.5 at 1000 K, 16.6 at 1300 K and an average of 16.1 from 300 to 1000 K, none of which is counted as a result.", "The full quasi-harmonic approximation, which lets the crystal soften as it swells, gives 22.4 × 10⁻⁶/K, which differs by over 15%, and so isn't counted as a result. In our test on alkali halides it was 30 to 60% above measurement in PBEsol, and 10 to 25% in r²SCAN, while the first-order value was within 10% in both. Here the full approximation takes each frequency as a straight line in the strain. In our test on seven cubic crystals, a fifth to a third of its rise over the first-order value came from that simplification.", "In the coarser set of wavevectors, the Grüneisen parameters of the groups of modes differ by up to 0.38, and their mean frequencies by up to 2%.", "Modes with a negative Grüneisen parameter cancel under 1% of what the rest adds to the mean coefficient. In the coarser set that share is 0%.", "In DFT the crystal has no imaginary mode at the wavevectors that were calculated for these numbers, near the volume that zero-point motion gives it. It is stable throughout the zone in the learned potentials PET-OMAD and PET-MAD, on structures that the potentials relaxed and DFT didn't.", "A separate calculation of its harmonic spectrum, by frozen waves, found no imaginary mode at its own wavevectors."]}, "run_times": {"this_property": ["The learned potential PET-OMAD, relaxation, and quasi-harmonic phonons in supercells (8-atom unit cell): 98 s on 4 vCPUs (AMD EPYC).", "The learned potential PET-MAD, relaxation, and quasi-harmonic phonons in supercells (8-atom unit cell): 2.9 min on 4 vCPUs (AMD EPYC).", "The learned potential PET-OMat, relaxation, and quasi-harmonic phonons in supercells (8-atom unit cell): 98 s on 4 vCPUs (AMD EPYC).", "r²SCAN+U single point, 22 runs (8 atoms, 216 k-points): 7 to 13 s each on 4 vCPUs (AMD EPYC), summing to 3.6 min.", "r²SCAN+U single point, 402 runs (32 atoms): from 15 s (48 k-points) to 39 s (54 k-points) on 16 vCPUs (AMD EPYC), summing to 3.2 h.", "Together these used 52 vCPU-hours."]}}